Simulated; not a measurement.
{"series": "decomposition of an adsorbed fragment, as the face changes (reaction: SiH₂Cl* → SiH₂* + Cl*; crystal: Si; cover of the other sites: none; other atom's group: Cl)", "what_changes": "the face", "about": "These values are gathered from the members' own records, and the series may have further members that aren't given here. A pair of members is compared in the methods that have both. The methods disagree on it if two put it in opposite orders, each by more than any stated margin, and it's otherwise too close to tell if one is within that margin. Signs are counted likewise. A percentage is null where the mean size is within the margin. Agreement between methods doesn't show that they're right.", "quantities": [{"quantity": "the barrier from the lowest earlier minimum on the surface to the saddle, in eV", "methods_and_checks": ["Plane-wave PAW DFT on slabs in the DFT code, with no zero-point terms. A learned potential proposed the structures, r²SCAN+rVV10 converged them, and any other method is a single point on those. This sort of step missed our check against measurements. Against a barrier that we estimated from the measured lifetime of SiH₃ on Si(001) and an assumed prefactor, with zero-point terms added and the lowest of our mechanisms, r²SCAN+rVV10 was 0.34 eV too low (36% of its size). On the same structures the error was 0.34 eV (37%) in HSE06-D3(BJ), 0.53 eV (56%) in rev-vdW-DF2, 0.40 eV (43%) in RPBE. RPBE has no dispersion term, so can put a state that dispersion binds, as it does a large adsorbed molecule, far too high. The methods' agreement is therefore also counted without it."], "members": [{"member": "(001)-2×1 with rebonded SB steps, at two neighbouring rebonded atoms at a step's foot (Si–SiH₂Cl and Si–Cl)", "note": "Its own record lists a doubt. In one of its states a bare dimer is flat, and the methods disagree on what that costs. The program warned of one of its states in rev-vdW-DF2 and RPBE.", "r²SCAN+rVV10": 0.9, "HSE06-D3(BJ)": 1.09, "rev-vdW-DF2": 0.94, "RPBE": 1.1}, {"member": "(001)-2×1, at the two atoms of one dimer (Si–SiH₂Cl and Si–Cl)", "note": "Its own record lists a doubt.", "r²SCAN+rVV10": 0.56, "HSE06-D3(BJ)": 0.55, "rev-vdW-DF2": 0.49, "RPBE": 0.72}], "agreement": {"margin": 0.03, "all methods but RPBE": {"on_each_member's_sign": {"agree": 2, "disagree": 0}, "on_each_pair's_order": {"agree": 1, "disagree": 0}}, "all methods": {"on_each_member's_sign": {"agree": 2, "disagree": 0}, "on_each_pair's_order": {"agree": 1, "disagree": 0}}, "HSE06-D3(BJ) against r²SCAN+rVV10": {"on_each_member's_sign": {"agree": 2, "disagree": 0}, "on_each_pair's_order": {"agree": 1, "disagree": 0}, "mean_difference": 0.09, "mean_absolute_difference_as_percent_of_the_mean_size": 13.7, "mean_absolute_difference_in_changes_between_members_as_percent_of_their_mean_size": 58.8}, "rev-vdW-DF2 against r²SCAN+rVV10": {"on_each_member's_sign": {"agree": 2, "disagree": 0}, "on_each_pair's_order": {"agree": 1, "disagree": 0}, "mean_difference": -0.015, "mean_absolute_difference_as_percent_of_the_mean_size": 7.5, "mean_absolute_difference_in_changes_between_members_as_percent_of_their_mean_size": 32.4}, "RPBE against r²SCAN+rVV10": {"on_each_member's_sign": {"agree": 2, "disagree": 0}, "on_each_pair's_order": {"agree": 1, "disagree": 0}, "mean_difference": 0.18, "mean_absolute_difference_as_percent_of_the_mean_size": 24.7, "mean_absolute_difference_in_changes_between_members_as_percent_of_their_mean_size": 11.8}}}, {"quantity": "the largest rise on the whole way from the reactants to the products, any desorption included, in eV", "methods_and_checks": ["Plane-wave PAW DFT on slabs in the DFT code, with no zero-point terms. A learned potential proposed the structures, r²SCAN+rVV10 converged them, and any other method is a single point on those. This sort of step missed our check against measurements. Against a barrier that we estimated from the measured lifetime of SiH₃ on Si(001) and an assumed prefactor, with zero-point terms added and the lowest of our mechanisms, r²SCAN+rVV10 was 0.34 eV too low (36% of its size). On the same structures the error was 0.34 eV (37%) in HSE06-D3(BJ), 0.53 eV (56%) in rev-vdW-DF2, 0.40 eV (43%) in RPBE. RPBE has no dispersion term, so can put a state that dispersion binds, as it does a large adsorbed molecule, far too high. The methods' agreement is therefore also counted without it."], "members": [{"member": "(001)-2×1 with rebonded SB steps, at two neighbouring rebonded atoms at a step's foot (Si–SiH₂Cl and Si–Cl)", "note": "Its own record lists a doubt. In one of its states a bare dimer is flat, and the methods disagree on what that costs. The program warned of one of its states in rev-vdW-DF2 and RPBE.", "r²SCAN+rVV10": 0.9, "HSE06-D3(BJ)": 1.09, "rev-vdW-DF2": 0.94, "RPBE": 1.1}, {"member": "(001)-2×1, at the two atoms of one dimer (Si–SiH₂Cl and Si–Cl)", "note": "Its own record lists a doubt.", "r²SCAN+rVV10": 0.56, "HSE06-D3(BJ)": 0.55, "rev-vdW-DF2": 0.49, "RPBE": 0.72}], "agreement": {"margin": 0.03, "all methods but RPBE": {"on_each_member's_sign": {"agree": 2, "disagree": 0}, "on_each_pair's_order": {"agree": 1, "disagree": 0}}, "all methods": {"on_each_member's_sign": {"agree": 2, "disagree": 0}, "on_each_pair's_order": {"agree": 1, "disagree": 0}}, "HSE06-D3(BJ) against r²SCAN+rVV10": {"on_each_member's_sign": {"agree": 2, "disagree": 0}, "on_each_pair's_order": {"agree": 1, "disagree": 0}, "mean_difference": 0.09, "mean_absolute_difference_as_percent_of_the_mean_size": 13.7, "mean_absolute_difference_in_changes_between_members_as_percent_of_their_mean_size": 58.8}, "rev-vdW-DF2 against r²SCAN+rVV10": {"on_each_member's_sign": {"agree": 2, "disagree": 0}, "on_each_pair's_order": {"agree": 1, "disagree": 0}, "mean_difference": -0.015, "mean_absolute_difference_as_percent_of_the_mean_size": 7.5, "mean_absolute_difference_in_changes_between_members_as_percent_of_their_mean_size": 32.4}, "RPBE against r²SCAN+rVV10": {"on_each_member's_sign": {"agree": 2, "disagree": 0}, "on_each_pair's_order": {"agree": 1, "disagree": 0}, "mean_difference": 0.18, "mean_absolute_difference_as_percent_of_the_mean_size": 24.7, "mean_absolute_difference_in_changes_between_members_as_percent_of_their_mean_size": 11.8}}}, {"quantity": "the reaction energy, in eV", "methods_and_checks": ["Plane-wave PAW DFT on slabs in the DFT code, with no zero-point terms. A learned potential proposed the structures, r²SCAN+rVV10 converged them, and any other method is a single point on those. This sort of step missed our check against measurements. Against a barrier that we estimated from the measured lifetime of SiH₃ on Si(001) and an assumed prefactor, with zero-point terms added and the lowest of our mechanisms, r²SCAN+rVV10 was 0.34 eV too low (36% of its size). On the same structures the error was 0.34 eV (37%) in HSE06-D3(BJ), 0.53 eV (56%) in rev-vdW-DF2, 0.40 eV (43%) in RPBE. RPBE has no dispersion term, so can put a state that dispersion binds, as it does a large adsorbed molecule, far too high. The methods' agreement is therefore also counted without it."], "members": [{"member": "(001)-2×1 with rebonded SB steps, at two neighbouring rebonded atoms at a step's foot (Si–SiH₂Cl and Si–Cl)", "note": "Its own record lists a doubt. In one of its states a bare dimer is flat, and the methods disagree on what that costs. The program warned of one of its states in rev-vdW-DF2 and RPBE.", "r²SCAN+rVV10": -0.73, "HSE06-D3(BJ)": -0.64, "rev-vdW-DF2": -0.49, "RPBE": -0.48}, {"member": "(001)-2×1, at the two atoms of one dimer (Si–SiH₂Cl and Si–Cl)", "note": "Its own record lists a doubt.", "r²SCAN+rVV10": -0.8, "HSE06-D3(BJ)": -0.75, "rev-vdW-DF2": -0.69, "RPBE": -0.65}], "agreement": {"margin": 0.03, "all methods but RPBE": {"on_each_member's_sign": {"agree": 2, "disagree": 0}, "on_each_pair's_order": {"agree": 1, "disagree": 0}}, "all methods": {"on_each_member's_sign": {"agree": 2, "disagree": 0}, "on_each_pair's_order": {"agree": 1, "disagree": 0}}, "HSE06-D3(BJ) against r²SCAN+rVV10": {"on_each_member's_sign": {"agree": 2, "disagree": 0}, "on_each_pair's_order": {"agree": 1, "disagree": 0}, "mean_difference": 0.07, "mean_absolute_difference_as_percent_of_the_mean_size": 9.2, "mean_absolute_difference_in_changes_between_members_as_percent_of_their_mean_size": 57.1}, "rev-vdW-DF2 against r²SCAN+rVV10": {"on_each_member's_sign": {"agree": 2, "disagree": 0}, "on_each_pair's_order": {"agree": 1, "disagree": 0}, "mean_difference": 0.175, "mean_absolute_difference_as_percent_of_the_mean_size": 22.9, "mean_absolute_difference_in_changes_between_members_as_percent_of_their_mean_size": 185.7}, "RPBE against r²SCAN+rVV10": {"on_each_member's_sign": {"agree": 2, "disagree": 0}, "on_each_pair's_order": {"agree": 1, "disagree": 0}, "mean_difference": 0.2, "mean_absolute_difference_as_percent_of_the_mean_size": 26.1, "mean_absolute_difference_in_changes_between_members_as_percent_of_their_mean_size": 142.9}}}]}